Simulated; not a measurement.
{"formula": "LiAgCaCl4", "space_group": "Imma", "property": "Bader charges", "method": {"name": "r²SCAN, with Bader's analysis of the density", "program": "our DFT code", "known_error": "In our tests on over 100 crystals, our DFT code's and VASP's mean charges of an element differed by 0.01 e in the median, and by about 0.3 e at most, in perchlorates, where our DFT code's match a calculation with all the electrons."}, "notes": ["A Bader charge is not an oxidation state: in a salt it's usually smaller, and in an alloy it also counts how the atoms share the space.", "Our own script averages the atoms' charges, and gives any maximum of the density on a bond between two like atoms of a non-metal or metalloid to those atoms.", "The remaining notes are on the crystal's structure and ground state.", "r²SCAN puts Cu's and Ag's filled d levels too high, so such a compound's gap is typically 1 to 2 eV too narrow, and can close."], "structure": {"cell": {"a": 7.567, "b": 8.14, "c": 10.963}, "sites": [["Li", "4c", 0.25, 0.25, 0.25], ["Ag", "4e", 0, 0.25, 0.6597], ["Ca", "4a", 0, 0, 0], ["Cl", "8h", 0, 0.0344, 0.2461], ["Cl", "8i", 0.2413, 0.25, 0.0061]], "relaxed_in": "r²SCAN", "starting_structure": "a calculated one from the Alexandria database"}, "values": {"mean_charges_e": {"Li": 0.92, "Ag": 0.6, "Ca": 1.6, "Cl": -0.78}, "mean_basin_volumes_Å3": {"Li": 3.8, "Ag": 23.9, "Ca": 13.0, "Cl": 31.8}}, "ground_state": {"method": "r²SCAN", "program": "our DFT code", "energy_above_hull_meV_per_atom": 18, "magnetic_order": "none"}, "run_times": {"this_property": ["Our DFT code, r²SCAN single point with Bader charges (14 atoms, 5×5×5 k-mesh): 38 s on 4 vCPUs (Intel Xeon)."]}}